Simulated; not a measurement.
{"formula": "Mg5Au4Sn", "space_group": "P4/mmm", "property": "Mössbauer parameters", "of": {"nucleus": "197Au"}, "method": {"name": "r²SCAN", "program": "dft", "known_error": "Those of linear gold(I) were 11 to 38% too small, and those of square-planar gold(III) up to 1.9 mm/s off, most of all where the measured one is near zero."}, "notes": ["Spin–orbit coupling is left out, which can move the gradients at and beside Au and Sn. In our tests it moved some heavy elements' by next to nothing, and Bi's in Bi₂Se₃ by over half.", "The line was fitted to shifts from −1.47 to +2.45 mm/s, so one outside that range may be further off."], "caution": "Some of these results are doubtful; see the notes after them.", "values": {"sites": {"Au1": {"isomer_shift_mm_per_s": null, "quadrupole_splitting_mm_per_s": -0.19, "Vzz_1e21_V_per_m2": -1.76, "asymmetry": 0, "Vzz_axis": "along c"}, "Au2": {"isomer_shift_mm_per_s": null, "quadrupole_splitting_mm_per_s": 0.39, "Vzz_1e21_V_per_m2": 3.65, "asymmetry": 0, "Vzz_axis": "along c"}}}, "structure": {"cell": {"a": 3.289, "c": 17.306}, "sites": [["Mg", "1a", 0, 0, 0], ["Mg", "2g", 0, 0, 0.1866], ["Mg", "2g", 0, 0, 0.3724], ["Au", "2h", 0.5, 0.5, 0.0936], ["Au", "2h", 0.5, 0.5, 0.2808], ["Sn", "1d", 0.5, 0.5, 0.5]], "relaxed_in": "r²SCAN", "starting_structure": "a calculated one from the Alexandria database"}, "ground_state": {"method": "r²SCAN", "program": "dft", "energy_above_hull_meV_per_atom": 37, "magnetic_order": "none"}, "notes_on_the_results": {"notes": ["The parameters are for atoms at rest. Velocities are for the γ ray of 77.3 keV. The splitting has the sign of eQVzz, for the ground level's tabulated quadrupole moment Q of +547 mb (Stone, IAEA, INDC(NDS)-0833, 2021). A site's number counts its element's sites in the structure's order.", "At Au1 the isomer shift comes out as +4.38 mm/s.", "At Au1, a coarser mesh of k-points changes the quadrupole splitting by 0.04 mm/s.", "At Au2 the isomer shift comes out as +4.67 mm/s.", "At Au2, a coarser mesh of k-points changes the quadrupole splitting by 0.03 mm/s.", "By Löwdin's projections in the DFT code, Au1's d orbitals hold 9.83 electrons, and dxy + dx²−y² − (dxz + dyz)/2 − dz² is 0.00, with z along the axis of Vzz; Au2's d orbitals hold 9.83 electrons, and dxy + dx²−y² − (dxz + dyz)/2 − dz² is 0.00, with z along the axis of Vzz. These counts move charge from anions to cations, so they compare only between sites with like neighbours, and to about 0.03 electron. A positive imbalance makes Vzz more positive, but uneven p orbitals, which aren't counted, often outweigh it.", "The isomer shift is against a source in Pt, from the density at the nucleus by a straight line that is fitted to the measured shifts of 12 sites. It misses those by nearly a fifth of their range, so the shift isn't given as a value."]}, "run_times": {"this_property": ["r²SCAN single point with electric field gradients (10 atoms, 2,166 k-points): 1.7 min on 4 vCPUs (Intel Xeon).", "r²SCAN single point with electric field gradients on a coarser k-mesh as a check (10 atoms, 1,024 k-points): 69 s on 4 vCPUs (Intel Xeon).", "r²SCAN single point (10 atoms, 484 k-points): 25 s on 4 vCPUs (AMD EPYC).", "Together these used 13 vCPU-minutes."]}}